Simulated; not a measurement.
{"formula": "RbBeInI4", "space_group": "P2_1/m", "property": "Bader charges", "method": {"name": "r²SCAN+rVV10, with Bader's analysis of the density", "program": "our DFT code", "known_error": "In our tests on over 100 crystals, our DFT code's and VASP's mean charges of an element differed by 0.01 e in the median, and by about 0.3 e at most, in perchlorates, where our DFT code's match a calculation with all the electrons."}, "notes": ["A Bader charge is not an oxidation state: in a salt it's usually smaller, and in an alloy it also counts how the atoms share the space.", "Our own script averages the atoms' charges, and gives any maximum of the density on a bond between two like atoms of a non-metal or metalloid to those atoms.", "The values leave out spin–orbit coupling.", "The remaining notes are on the crystal's structure and ground state.", "The gap of a halide in r²SCAN+rVV10 is typically 25 to 35% too narrow, by our tests.", "With spin–orbit coupling a gap in r²SCAN+rVV10 is usually too narrow, so it needn't be nearer the real one than the gap without."], "values": {"mean_charges_e": {"Rb": 0.84, "Be": 1.62, "In": 0.67, "I": -0.78}, "mean_basin_volumes_Å3": {"Rb": 30.5, "Be": 2.6, "In": 31.1, "I": 50.1}}, "structure": {"cell": {"a": 7.145, "b": 7.764, "c": 10.189, "beta": 110.45}, "sites": [["Rb", "2e", 0.1805, 0.25, 0.406], ["Be", "2e", 0.6843, 0.25, 0.7865], ["In", "2e", 0.3037, 0.25, 0.9669], ["I", "2e", 0.8653, 0.25, 0.0384], ["I", "2e", 0.9132, 0.25, 0.6586], ["I", "4f", 0.4739, -0.0005, 0.7254]], "relaxed_in": "r²SCAN+rVV10", "starting_structure": "a calculated one from the Alexandria database"}, "ground_state": {"method": "r²SCAN+rVV10", "program": "our DFT code", "energy_above_hull_meV_per_atom": 6, "magnetic_order": "none"}, "run_times": {"this_property": ["Our DFT code, r²SCAN+rVV10 single point with Bader charges (14 atoms, 72 k-points): 29 s on 16 vCPUs (Intel Xeon)."]}}